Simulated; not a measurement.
{"formula": "Ba2Pd4CuSb3", "space_group": "P-4m2", "property": "Mössbauer parameters", "of": {"nucleus": "121Sb"}, "method": {"name": "r²SCAN", "program": "dft", "known_error": "In our tests its isomer shifts missed 16 measured ones by 0.5 mm/s on average, and its quadrupole couplings missed 83 measured ones of various elements, three of them Sb's, by 10% in the median."}, "notes": ["The parameters are for atoms at rest. Velocities are for the γ ray of 37.13 keV. The coupling is eQVzz, for the ground level's tabulated quadrupole moment Q of −543 mb (Stone, IAEA, INDC(NDS)-0833, 2021). A site's number counts its element's sites in the structure's order.", "The isomer shift is against InSb, from the density at the nucleus by a straight line that is fitted to the measured shifts of 16 sites. In our tests that line put InSb itself at +0.47 mm/s, and not at zero. How well it ranks similar crystals hasn't been tested.", "Spin–orbit coupling is left out, which can move the gradients at and beside Sb. In our tests it moved some heavy elements' by next to nothing, and Bi's in Bi₂Se₃ by over half."], "structure": {"cell": {"a": 4.69, "c": 10.613}, "sites": [["Ba", "2g", 0, 0.5, 0.255], ["Pd", "1a", 0, 0, 0], ["Pd", "1b", 0.5, 0.5, 0], ["Pd", "2g", 0, 0.5, 0.6157], ["Cu", "1c", 0.5, 0.5, 0.5], ["Sb", "1d", 0, 0, 0.5], ["Sb", "2g", 0, 0.5, 0.8724]], "relaxed_in": "r²SCAN", "starting_structure": "a calculated one from the Alexandria database"}, "values": {"sites": {"Sb1": {"isomer_shift_mm_per_s": 1.15, "quadrupole_coupling_mm_per_s": 4.08, "Vzz_1e21_V_per_m2": -9.3, "asymmetry": 0, "Vzz_axis": "along c"}, "Sb2": {"isomer_shift_mm_per_s": 0.95, "quadrupole_coupling_mm_per_s": -1.87, "Vzz_1e21_V_per_m2": 4.26, "asymmetry": 0.37, "Vzz_axis": "along c (towards a neighbouring Pd)"}}, "mean_isomer_shift_mm_per_s": 1.02}, "ground_state": {"method": "r²SCAN", "program": "dft", "energy_above_hull_meV_per_atom": 26, "magnetic_order": "none"}, "notes_on_the_results": {"notes": ["By Löwdin's projections, Sb1's valence shell holds 1.52 s and 3.61 p electrons, of which the p orbital along the axis of Vzz holds 1.22 electrons, and the two across it 1.19 each on average; Sb2's valence shell holds 1.54 s and 3.50 p electrons, of which the p orbital along the axis of Vzz holds 1.14 electrons, and the two across it 1.18 each on average. These counts move charge from anions to cations, so they compare only between sites with like neighbours, and to about 0.03 electron. In our tests an imbalance of under 0.2 electron followed the gradient poorly. In a few test crystals an s electron was worth about −19 mm/s of shift, and a p electron +1."]}, "run_times": {"this_property": ["r²SCAN single point with electric field gradients (10 atoms, 1,690 k-points): 41 s on 16 vCPUs (AMD EPYC).", "r²SCAN single point with electric field gradients (10 atoms, 784 k-points): 76 s on 4 vCPUs (AMD EPYC).", "r²SCAN single point (10 atoms, 384 k-points): 59 s on 4 vCPUs (AMD EPYC).", "Together these used 20 vCPU-minutes."]}}